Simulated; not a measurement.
{"material": "Hf₂Ga₃ on CdS(000-1)", "family": "metallic compounds on III–V and II–VI semiconductors", "design": {"semiconductor": "CdS", "face": "(000-1)", "contact": "Hf2Ga3"}, "name": "Hf₂Ga₃ on CdS(000-1)", "semiconductor": "CdS", "semiconductor_face": "(000-1)", "contact": "Hf2Ga3", "contact_structure": "relaxed from COD 1522706", "contact_space_group": "Fdd2", "spin": "none, so any magnetic order is left out", "terminating_element": null, "segregated_element": null, "method": "Periodic cells of alternating semiconductor and contact, each with two interfaces and its own orientation of the contact, which takes the strain. The learned potential PET-MAD chose each cell's endings and arrangement. Our DFT code then relaxed all but the semiconductor's middle in r²SCAN (PAW, 480 eV). A barrier joins r²SCAN's Fermi level to the bulk's HSE06 band edges through the electrostatic potential in that middle, with spin–orbit coupling in the valence edge. It is the named face's, and the interface energy is the mean of that face's and the opposite one's. The interface energy is against the bulk semiconductor and the strained contact, whose strain energy is the learned potential's, at the chemical potentials given, which are in the middle of any range that is left free, and against the pure element for any added atoms. That with no reservoir has each cell at the potentials that favour it least, of those that the two crystals allow. A relaxation has settled once its forces are under 0.12 eV/Å and the next step promises under 0.03 eV, or once they are under 0.35 eV/Å and two steps have gained under 0.03 eV.", "check_against_measurements": {"summary": "This method failed its comparison with measurements on such contacts. Against 47 published barriers of cleanly laid contacts on III–V crystals, nearly all pure metals and two on an antimony-covered face, it was 0.30 eV off (root mean square), and 0.19 eV too low on average. The difference between two contacts on one crystal was 0.22 eV off, which is worse than the 0.17 eV of predicting none, though the difference between two semiconductors under one metal did beat that. These compounds, the ordered alloys and interface energies are unchecked. So these values are this method's, and aren't known to be a real contact's.", "properties": {}}, "notes": ["on this polar face the barrier is rough, as the potential's slope in the semiconductor's middle is followed in a straight line to the face", "every interface is clean and at 0 K; the search lets the outer 3 to 4 Å of each crystal mix, which for a reactive metal can take up most or all of the contact, as that may be only 11 Å thick", "the search is short and can miss the lowest arrangement, and the barriers have no image lowering or band bending", "the k-mesh is shifted to leave out the zone's centre, so states at a band's very edge aren't sampled; a negative barrier means that the Fermi level lies in the band, and its size is rough", "VASP supplied the band edges' small steps from the k-mesh to the true extrema, and the spin–orbit shift", "the search could add or remove outer atoms, so the element that meets the contact needn't be the one that usually ends this face", "the comparison with measurements above has no II–VI crystal; in a separate one, electron barriers on ZnS, ZnTe and CdTe were nearly 0.4 eV too low"], "caution": "Some of these results are doubtful; see the notes after them.", "electron_barrier_eV": 0.83, "hole_barrier_eV": 1.33, "hse06_band_gap_eV": 2.16, "interface_energy_J_per_m2": 0.22, "interface_energy_with_no_reservoir_J_per_m2": 1.12, "values_are": "means over the cells", "cells_without_a_result": 0, "barrier_standard_error_eV": 0.2, "barrier_standard_error_is": "from these cells' scatter", "chemical_potentials_against_the_elements_eV": {"Cd": -0.81, "S": -0.81, "Hf": -0.7, "Ga": -0.47}, "cells": [{"contact_face": "(100)", "contact_strains_percent": [3.7, -2.2], "area_angstrom2": 75.3, "formula": "Cd35Ga37Hf29S42", "electron_barrier_eV": 1.03, "hole_barrier_eV": 1.13, "interface_energy_J_per_m2": 0.13, "rough_electron_barrier_at_the_opposite_face_eV": -0.38, "depth_of_the_deepest_atom_whose_bonding_differs_from_the_bulks_angstrom": 3.4, "k_mesh": [4, 4, 1], "largest_force_eV_per_angstrom": 0.102, "relaxation_settled": true, "thickest_mixed_layer_angstrom": 1.4, "contact_atoms": 66, "contact_atoms_over_3.6_angstrom_from_the_semiconductors": 41, "structure_from_the_learned_potential": {"lattice_angstrom": [[6.256, 3.612, 0.0], [-8.341, 7.223, 0.0], [0.827, 1.02, 41.406]], "species": ["Ga", "Hf", "Ga", "Hf", "Ga", "Ga", "Ga", "Ga", "Hf", "Hf", "Hf", "Hf", "S", "S", "Hf", "S", "S", "S", "S", "Cd", "Cd", "S", "Cd", "Cd", "Cd", "S", "S", "S", "S", "Cd", "Cd", "Cd", "Cd", "Cd", "S", "S", "S", "S", "S", "Cd", "Cd", "Cd", "Cd", "Cd", "S", "S", "S", "S", "S", "Cd", "Cd", "Cd", "Cd", "Cd", "S", "S", "S", "S", "S", "Cd", "Cd", "Cd", "Cd", "Cd", "S", "S", "S", "S", "S", "Cd", "Cd", "Cd", "Cd", "Cd", "S", "S", "S", "S", "S", "Cd", "Cd", "S", "Cd", "Cd", "S", "S", "S", "Hf", "Cd", "Ga", "Hf", "S", "S", "Hf", "Hf", "Ga", "Ga", "Ga", "Ga", "Hf", "Ga", "Ga", "Hf", "Ga", "Ga", "Hf", "Hf", "Ga", "Ga", "Ga", "Ga", "Hf", "Hf", "Hf", "Hf", "Ga", "Ga", "Ga", "Ga", "Hf", "Hf", "Ga", "Ga", "Ga", "Ga", "Hf", "Hf", "Ga", "Ga", "Ga", "Ga", "Hf", "Hf", "Hf", "Hf", "Ga", "Ga", "Ga", "Ga", "Hf", "Hf", "Ga", "Ga"], "cartesian_positions_angstrom": [[3.991, 3.409, -14.842], [2.608, 6.032, -14.545], [-0.257, 6.93, -14.481], [-1.764, 9.609, -14.475], [1.515, 3.408, -14.382], [-2.824, 7.062, -14.374], [-6.429, 7.948, -13.604], [-2.22, 4.575, -13.288], [-4.986, 5.497, -13.275], [-0.636, 1.738, -13.169], [0.594, 5.192, -12.291], [3.238, 2.723, -12.306], [3.213, 5.336, -11.979], [-2.573, 10.204, -11.73], [-1.988, 7.62, -11.966], [-4.509, 7.459, -11.417], [0.485, 7.645, -11.285], [0.876, 2.916, -11.164], [-1.685, 5.224, -11.06], [-2.035, 3.649, -8.913], [-0.022, 0.012, -9.035], [-2.106, 8.458, -8.125], [-4.193, 7.196, -8.866], [2.023, 3.557, -8.766], [0.052, 7.294, -8.717], [4.152, 4.828, -8.204], [2.037, 1.139, -8.073], [-4.093, 4.837, -8.032], [0.028, 4.875, -8.02], [-6.256, 8.427, -5.5], [-4.17, 4.816, -5.5], [-2.085, 8.427, -5.5], [4.17, 4.816, -5.5], [0.0, 4.816, -5.5], [-4.17, 7.223, -4.666], [-2.085, 3.612, -4.666], [0.0, 7.223, -4.666], [0.0, 0.0, -4.666], [2.085, 3.612, -4.666], [-4.17, 7.223, -2.112], [-2.085, 3.612, -2.112], [0.0, 7.223, -2.112], [0.0, 0.0, -2.112], [2.085, 3.612, -2.112], [-6.256, 8.427, -1.277], [-4.17, 4.816, -1.277], [-2.085, 8.427, -1.277], [4.17, 4.816, -1.277], [0.0, 4.816, -1.277], [-6.256, 8.427, 1.277], [-4.17, 4.816, 1.277], [-2.085, 8.427, 1.277], [4.17, 4.816, 1.277], [0.0, 4.816, 1.277], [-4.17, 7.223, 2.112], [-2.085, 3.612, 2.112], [0.0, 7.223, 2.112], [0.0, 0.0, 2.112], [2.085, 3.612, 2.112], [-4.17, 7.223, 4.666], [-2.085, 3.612, 4.666], [0.0, 7.223, 4.666], [0.0, 0.0, 4.666], [2.085, 3.612, 4.666], [-6.256, 8.427, 5.5], [-4.17, 4.816, 5.5], [-2.085, 8.427, 5.5], [4.17, 4.816, 5.5], [0.0, 4.816, 5.5], [1.989, 1.179, 8.025], [-0.036, 4.698, 8.039], [4.207, 4.823, 8.068], [-4.049, 4.774, 8.055], [-2.106, 8.51, 8.086], [-0.003, 7.195, 8.682], [-2.053, 3.547, 8.862], [-4.202, 7.264, 8.856], [2.121, 3.574, 8.904], [6.24, 3.634, 9.143], [0.177, 6.93, 11.136], [-4.782, 7.652, 11.251], [-3.714, 4.618, 11.346], [2.073, 2.984, 11.349], [0.214, 0.538, 11.719], [-0.203, 4.485, 11.829], [3.862, 5.038, 12.437], [-1.088, 8.732, 12.452], [-2.267, 3.787, 13.055], [-4.874, 5.659, 13.286], [0.831, 3.684, 13.856], [-6.062, 8.393, 13.904], [-3.838, 9.54, 14.062], [-1.539, 6.014, 14.385], [3.219, 4.527, 14.888], [-1.106, 8.405, 14.94], [1.801, 7.058, 14.908], [-0.134, 0.346, 14.963], [-0.971, 2.744, 15.542], [-5.13, 6.54, 15.758], [0.164, 5.258, 16.201], [1.624, 2.516, 16.329], [-2.718, 6.156, 16.355], [-3.92, 8.944, 16.484], [0.624, 7.954, 17.174], [4.764, 4.407, 17.285], [-2.946, 3.401, 17.408], [-7.166, 7.036, 17.431], [-1.911, 8.016, 18.071], [2.176, 4.474, 17.963], [-1.369, 5.437, 18.574], [2.756, 1.868, 18.672], [-4.204, 6.414, 18.683], [-0.042, 2.843, 18.627], [1.012, 6.463, 19.617], [-3.154, 10.03, 19.674], [3.821, 5.436, 19.682], [-0.325, 9.073, 19.714], [1.105, 0.879, 20.32], [-3.024, 4.469, 20.309], [-1.899, 7.045, 20.965], [2.244, 3.458, 20.976], [-0.461, 4.385, 20.983], [-4.636, 7.951, 21.005], [-1.51, 9.751, 21.992], [2.631, 6.191, 21.973], [-5.049, 5.245, 22.05], [-0.897, 1.661, 22.017], [4.269, 2.672, 22.673], [0.109, 6.265, 22.734], [-3.471, 7.235, 23.325], [0.696, 3.662, 23.306], [-6.277, 8.24, 23.282], [-2.12, 4.628, 23.305], [-1.056, 8.229, 24.339], [3.099, 4.67, 24.26], [1.736, 7.307, 24.478], [5.959, 3.685, 24.369], [-0.992, 2.715, 24.924], [-5.202, 6.317, 25.061], [-4.038, 8.919, 25.542], [0.159, 5.233, 25.719], [-2.623, 6.09, 25.643], [1.529, 2.46, 25.615]]}, "structure_relaxed_in_r2scan": {"lattice_angstrom": [[6.256, 3.612, 0.0], [-8.341, 7.223, 0.0], [0.805, 1.007, 41.393]], "species": ["Ga", "Hf", "Ga", "Hf", "Ga", "Ga", "Ga", "Ga", "Hf", "Hf", "Hf", "Hf", "S", "S", "Hf", "S", "S", "S", "S", "Cd", "Cd", "S", "Cd", "Cd", "Cd", "S", "S", "S", "S", "Cd", "Cd", "Cd", "Cd", "Cd", "S", "S", "S", "S", "S", "Cd", "Cd", "Cd", "Cd", "Cd", "S", "S", "S", "S", "S", "Cd", "Cd", "Cd", "Cd", "Cd", "S", "S", "S", "S", "S", "Cd", "Cd", "Cd", "Cd", "Cd", "S", "S", "S", "S", "S", "Cd", "Cd", "Cd", "Cd", "Cd", "S", "S", "S", "S", "S", "Cd", "Cd", "S", "Cd", "Cd", "S", "S", "S", "Hf", "Cd", "Ga", "Hf", "S", "S", "Hf", "Hf", "Ga", "Ga", "Ga", "Ga", "Hf", "Ga", "Ga", "Hf", "Ga", "Ga", "Hf", "Hf", "Ga", "Ga", "Ga", "Ga", "Hf", "Hf", "Hf", "Hf", "Ga", "Ga", "Ga", "Ga", "Hf", "Hf", "Ga", "Ga", "Ga", "Ga", "Hf", "Hf", "Ga", "Ga", "Ga", "Ga", "Hf", "Hf", "Hf", "Hf", "Ga", "Ga", "Ga", "Ga", "Hf", "Hf", "Ga", "Ga"], "cartesian_positions_angstrom": [[4.002, 3.394, -14.806], [2.579, 6.047, -14.574], [-0.244, 6.923, -14.48], [-1.744, 9.586, -14.538], [1.531, 3.372, -14.374], [-2.792, 7.033, -14.35], [-6.422, 7.928, -13.568], [-2.191, 4.555, -13.335], [-4.989, 5.486, -13.266], [-0.657, 1.736, -13.252], [0.587, 5.189, -12.312], [3.235, 2.721, -12.27], [3.205, 5.337, -12.003], [-2.582, 10.203, -11.705], [-1.965, 7.633, -11.947], [-4.489, 7.465, -11.371], [0.512, 7.616, -11.256], [0.913, 2.944, -11.129], [-1.742, 5.192, -11.112], [-2.047, 3.641, -8.992], [-0.037, 0.015, -9.106], [-2.11, 8.472, -8.108], [-4.21, 7.202, -8.853], [2.013, 3.578, -8.797], [0.05, 7.295, -8.717], [4.148, 4.832, -8.184], [2.008, 1.146, -8.051], [-4.083, 4.836, -8.009], [-0.002, 4.875, -8.003], [-6.256, 8.427, -5.5], [-4.17, 4.816, -5.5], [-2.085, 8.427, -5.5], [4.17, 4.816, -5.5], [0.0, 4.816, -5.5], [-4.17, 7.223, -4.666], [-2.085, 3.612, -4.666], [0.0, 7.223, -4.666], [0.0, 0.0, -4.666], [2.085, 3.612, -4.666], [-4.17, 7.223, -2.112], [-2.085, 3.612, -2.112], [0.0, 7.223, -2.112], [0.0, 0.0, -2.112], [2.085, 3.612, -2.112], [-6.256, 8.427, -1.277], [-4.17, 4.816, -1.277], [-2.085, 8.427, -1.277], [4.17, 4.816, -1.277], [0.0, 4.816, -1.277], [-6.256, 8.427, 1.277], [-4.17, 4.816, 1.277], [-2.085, 8.427, 1.277], [4.17, 4.816, 1.277], [0.0, 4.816, 1.277], [-4.17, 7.223, 2.112], [-2.085, 3.612, 2.112], [0.0, 7.223, 2.112], [0.0, 0.0, 2.112], [2.085, 3.612, 2.112], [-4.17, 7.223, 4.666], [-2.085, 3.612, 4.666], [0.0, 7.223, 4.666], [0.0, 0.0, 4.666], [2.085, 3.612, 4.666], [-6.256, 8.427, 5.5], [-4.17, 4.816, 5.5], [-2.085, 8.427, 5.5], [4.17, 4.816, 5.5], [0.0, 4.816, 5.5], [2.002, 1.193, 8.035], [-0.015, 4.712, 8.05], [4.228, 4.818, 8.086], [-4.045, 4.789, 8.073], [-2.09, 8.525, 8.098], [0.01, 7.198, 8.687], [-2.039, 3.556, 8.844], [-4.189, 7.276, 8.844], [2.131, 3.586, 8.907], [6.261, 3.642, 9.148], [0.221, 6.943, 11.155], [-4.727, 7.715, 11.266], [-3.708, 4.67, 11.332], [2.093, 2.999, 11.388], [0.169, 0.55, 11.793], [-0.182, 4.491, 11.849], [3.841, 5.098, 12.401], [-1.113, 8.696, 12.425], [-2.276, 3.801, 13.025], [-4.876, 5.716, 13.274], [0.802, 3.756, 13.911], [-6.04, 8.439, 13.939], [-3.823, 9.598, 14.036], [-1.554, 5.946, 14.445], [3.197, 4.521, 14.9], [-1.085, 8.343, 14.918], [1.747, 7.106, 14.917], [-0.108, 0.29, 14.918], [-0.924, 2.684, 15.591], [-5.173, 6.523, 15.766], [0.168, 5.268, 16.238], [1.628, 2.511, 16.351], [-2.767, 6.164, 16.357], [-3.929, 8.926, 16.448], [0.62, 7.973, 17.202], [4.731, 4.381, 17.29], [-2.964, 3.392, 17.36], [-7.218, 7.048, 17.416], [-1.894, 8.003, 18.051], [2.171, 4.456, 17.992], [-1.377, 5.423, 18.602], [2.763, 1.848, 18.663], [-4.204, 6.398, 18.676], [-0.043, 2.796, 18.637], [1.003, 6.465, 19.616], [-3.146, 10.013, 19.65], [3.815, 5.448, 19.7], [-0.335, 9.085, 19.71], [1.124, 0.858, 20.338], [-3.024, 4.457, 20.311], [-1.906, 7.056, 20.958], [2.234, 3.457, 20.97], [-0.464, 4.365, 20.994], [-4.642, 7.954, 20.984], [-1.514, 9.751, 21.996], [2.639, 6.176, 21.97], [-5.041, 5.257, 22.032], [-0.882, 1.666, 22.014], [4.274, 2.646, 22.658], [0.112, 6.263, 22.698], [-3.488, 7.23, 23.308], [0.684, 3.662, 23.31], [-6.277, 8.219, 23.291], [-2.123, 4.614, 23.314], [-1.081, 8.213, 24.33], [3.098, 4.65, 24.257], [1.726, 7.274, 24.456], [5.943, 3.677, 24.372], [-0.993, 2.712, 24.971], [-5.188, 6.255, 25.056], [-4.035, 8.899, 25.541], [0.142, 5.245, 25.689], [-2.649, 6.121, 25.605], [1.537, 2.456, 25.595]]}}, {"contact_face": "(010)", "contact_strains_percent": [2.0, 1.3], "area_angstrom2": 105.4, "formula": "Cd49Ga51Hf40S58", "electron_barrier_eV": 0.64, "hole_barrier_eV": 1.53, "interface_energy_J_per_m2": 0.3, "rough_electron_barrier_at_the_opposite_face_eV": -0.39, "k_mesh": [4, 4, 1], "largest_force_eV_per_angstrom": 0.062, "relaxation_settled": true, "thickest_mixed_layer_angstrom": 0.0, "contact_atoms": 91, "contact_atoms_over_3.6_angstrom_from_the_semiconductors": 57, "structure_from_the_learned_potential": {"lattice_angstrom": [[8.341, 7.223, 0.0], [-10.426, 3.612, 0.0], [1.052, -2.19, 41.565]], "species": ["Ga", "Ga", "Ga", "Ga", "Ga", "Ga", "Ga", "Ga", "Hf", "Hf", "Hf", "Hf", "Ga", "Ga", "Ga", "Hf", "Hf", "Hf", "Hf", "S", "S", "S", "S", "S", "S", "S", "S", "Cd", "Cd", "Cd", "Cd", "Cd", "Cd", "Cd", "S", "S", "S", "S", "S", "S", "S", "Cd", "Cd", "Cd", "Cd", "Cd", "Cd", "Cd", "S", "S", "S", "S", "S", "S", "S", "Cd", "Cd", "Cd", "Cd", "Cd", "Cd", "Cd", "S", "S", "S", "S", "S", "S", "S", "Cd", "Cd", "Cd", "Cd", "Cd", "Cd", "Cd", "S", "S", "S", "S", "S", "S", "S", "Cd", "Cd", "Cd", "Cd", "Cd", "Cd", "Cd", "S", "S", "S", "S", "S", "S", "S", "Cd", "Cd", "Cd", "Cd", "Cd", "Cd", "Cd", "S", "S", "S", "S", "S", "S", "S", "Cd", "Cd", "Cd", "Cd", "Cd", "Cd", "S", "S", "S", "S", "Cd", "S", "S", "S", "S", "Hf", "Hf", "Hf", "Hf", "Ga", "Ga", "Ga", "Ga", "Hf", "Hf", "Hf", "Hf", "Ga", "Ga", "Ga", "Ga", "Ga", "Ga", "Ga", "Ga", "Hf", "Hf", "Hf", "Hf", "Ga", "Ga", "Ga", "Ga", "Hf", "Hf", "Hf", "Hf", "Ga", "Ga", "Ga", "Ga", "Ga", "Ga", "Ga", "Ga", "Hf", "Hf", "Hf", "Hf", "Ga", "Ga", "Ga", "Ga", "Hf", "Hf", "Hf", "Hf", "Ga", "Ga", "Ga", "Ga", "Ga", "Ga", "Ga", "Ga", "Hf", "Hf", "Hf", "Hf", "Ga", "Ga", "Ga", "Ga", "Hf", "Hf", "Hf", "Hf"], "cartesian_positions_angstrom": [[-5.024, 3.207, -14.693], [4.294, 5.136, -14.775], [-0.849, 6.706, -14.631], [0.271, 1.32, -14.624], [1.621, 5.863, -14.596], [-7.648, 4.1, -14.455], [-2.409, 2.248, -14.34], [-3.455, 7.77, -14.437], [2.363, 3.138, -13.814], [-2.92, 4.904, -13.475], [6.364, 6.789, -13.408], [1.152, 8.63, -13.437], [-5.512, 7.245, -12.953], [3.893, 8.534, -12.782], [-1.257, 10.103, -12.722], [-0.436, 2.954, -12.387], [-5.781, 4.5, -12.329], [2.807, 5.911, -12.24], [-1.769, 7.355, -12.158], [-3.873, 3.106, -11.486], [0.725, 7.113, -11.449], [-0.515, 0.694, -11.365], [-1.398, 4.954, -11.382], [1.758, 3.711, -11.406], [-4.14, 6.413, -11.311], [4.952, 6.477, -11.236], [-7.43, 3.16, -11.222], [-2.188, 3.724, -9.085], [-0.045, 0.064, -8.866], [-6.294, 3.53, -8.9], [0.118, 7.218, -8.859], [4.322, 7.243, -8.814], [2.019, 3.592, -8.733], [-4.198, 7.183, -8.722], [-2.054, 8.436, -8.209], [4.146, 4.8, -8.076], [-2.061, 1.368, -8.062], [-4.25, 4.766, -8.051], [-8.354, 4.795, -8.057], [-0.062, 4.83, -8.064], [2.199, 8.379, -8.064], [-8.341, 4.816, -5.5], [4.17, 4.816, -5.5], [-4.17, 4.816, -5.5], [-2.085, 8.427, -5.5], [-2.085, 1.204, -5.5], [0.0, 4.816, -5.5], [2.085, 8.427, -5.5], [-6.256, 3.612, -4.666], [-4.17, 7.223, -4.666], [-2.085, 3.612, -4.666], [0.0, 7.223, -4.666], [0.0, 0.0, -4.666], [2.085, 3.612, -4.666], [4.17, 7.223, -4.666], [-6.256, 3.612, -2.112], [-4.17, 7.223, -2.112], [-2.085, 3.612, -2.112], [0.0, 7.223, -2.112], [0.0, 0.0, -2.112], [2.085, 3.612, -2.112], [4.17, 7.223, -2.112], [-8.341, 4.816, -1.277], [4.17, 4.816, -1.277], [-4.17, 4.816, -1.277], [-2.085, 8.427, -1.277], [-2.085, 1.204, -1.277], [0.0, 4.816, -1.277], [2.085, 8.427, -1.277], [-8.341, 4.816, 1.277], [4.17, 4.816, 1.277], [-4.17, 4.816, 1.277], [-2.085, 8.427, 1.277], [-2.085, 1.204, 1.277], [0.0, 4.816, 1.277], [2.085, 8.427, 1.277], [-6.256, 3.612, 2.112], [-4.17, 7.223, 2.112], [-2.085, 3.612, 2.112], [0.0, 7.223, 2.112], [0.0, 0.0, 2.112], [2.085, 3.612, 2.112], [4.17, 7.223, 2.112], [-6.256, 3.612, 4.666], [-4.17, 7.223, 4.666], [-2.085, 3.612, 4.666], [0.0, 7.223, 4.666], [0.0, 0.0, 4.666], [2.085, 3.612, 4.666], [4.17, 7.223, 4.666], [-8.341, 4.816, 5.5], [4.17, 4.816, 5.5], [-4.17, 4.816, 5.5], [-2.085, 8.427, 5.5], [-2.085, 1.204, 5.5], [0.0, 4.816, 5.5], [2.085, 8.427, 5.5], [-4.207, 4.892, 7.974], [0.029, 4.779, 8.033], [2.268, 8.343, 8.044], [-8.356, 4.786, 8.047], [-2.187, 1.13, 8.061], [-2.106, 8.425, 8.068], [4.156, 4.973, 8.086], [-2.12, 3.624, 8.731], [-6.24, 3.579, 8.796], [0.041, 7.219, 8.8], [-4.21, 7.255, 8.9], [2.099, 3.581, 8.906], [8.328, 7.224, 8.951], [4.2, 7.239, 9.147], [-2.808, 3.638, 11.148], [-5.557, 4.05, 11.174], [-3.842, 6.415, 11.297], [0.095, 7.038, 11.273], [1.672, 3.398, 11.378], [-10.345, 3.664, 11.462], [-1.962, 8.197, 12.041], [-0.67, 2.597, 12.114], [2.033, 5.792, 12.176], [-7.838, 4.668, 12.173], [-4.112, 1.764, 12.871], [-5.195, 7.453, 13.441], [1.763, 8.99, 13.9], [7.152, 7.04, 13.887], [-2.271, 5.117, 13.93], [-2.961, 8.102, 14.37], [2.117, 6.509, 14.489], [-1.667, 2.599, 14.466], [-7.136, 4.248, 14.502], [-4.432, 4.593, 15.004], [1.018, 2.848, 15.016], [4.822, 6.767, 15.018], [-0.325, 8.325, 15.119], [-5.908, 7.362, 15.808], [-0.678, 5.592, 15.872], [-10.03, 3.757, 15.896], [-4.865, 1.957, 15.906], [1.954, 4.699, 16.649], [-3.297, 6.509, 16.734], [-2.232, 1.073, 16.805], [-7.45, 2.88, 16.887], [-3.862, 9.216, 16.9], [-7.933, 5.607, 16.952], [-2.768, 3.768, 16.98], [1.365, 7.455, 17.055], [-0.193, 2.845, 17.786], [-5.353, 4.676, 17.797], [3.975, 6.476, 17.795], [-1.276, 8.298, 17.868], [-9.142, 3.749, 18.579], [-3.899, 1.925, 18.573], [-4.918, 7.379, 18.52], [0.306, 5.501, 18.546], [2.792, 3.688, 19.246], [-2.415, 5.498, 19.257], [6.945, 7.264, 19.271], [1.748, 9.096, 19.33], [2.31, 6.407, 20.1], [-2.916, 8.217, 20.149], [-1.852, 2.803, 20.111], [-7.061, 4.614, 20.087], [0.736, 1.91, 20.354], [-4.457, 3.716, 20.378], [4.91, 5.521, 20.355], [-0.306, 7.307, 20.368], [0.176, 4.588, 21.224], [-5.038, 6.409, 21.19], [4.343, 8.199, 21.227], [-0.872, 9.997, 21.229], [-1.297, 1.023, 21.937], [-6.511, 2.852, 21.94], [2.887, 4.651, 21.919], [-2.329, 6.444, 21.936], [-7.982, 5.598, 22.597], [-2.755, 3.779, 22.664], [-3.818, 9.2, 22.669], [1.402, 7.398, 22.646], [-0.139, 2.904, 23.508], [-5.327, 4.741, 23.466], [4.021, 6.54, 23.518], [-1.184, 8.336, 23.538], [-0.669, 5.64, 23.77], [-5.864, 7.46, 23.743], [-4.826, 2.028, 23.757], [-10.032, 3.819, 23.742], [-2.242, 1.063, 24.609], [-7.462, 2.877, 24.571], [1.881, 4.702, 24.562], [-3.283, 6.528, 24.592], [-2.852, 9.208, 25.375], [2.34, 7.353, 25.35], [-7.072, 5.559, 25.184], [-1.785, 3.738, 25.35], [0.66, 1.809, 26.05], [-4.498, 3.709, 26.019], [4.837, 5.549, 26.082], [-0.366, 7.287, 26.11]]}, "structure_relaxed_in_r2scan": {"lattice_angstrom": [[8.341, 7.223, 0.0], [-10.426, 3.612, 0.0], [1.097, -2.166, 41.555]], "species": ["Ga", "Ga", "Ga", "Ga", "Ga", "Ga", "Ga", "Ga", "Hf", "Hf", "Hf", "Hf", "Ga", "Ga", "Ga", "Hf", "Hf", "Hf", "Hf", "S", "S", "S", "S", "S", "S", "S", "S", "Cd", "Cd", "Cd", "Cd", "Cd", "Cd", "Cd", "S", "S", "S", "S", "S", "S", "S", "Cd", "Cd", "Cd", "Cd", "Cd", "Cd", "Cd", "S", "S", "S", "S", "S", "S", "S", "Cd", "Cd", "Cd", "Cd", "Cd", "Cd", "Cd", "S", "S", "S", "S", "S", "S", "S", "Cd", "Cd", "Cd", "Cd", "Cd", "Cd", "Cd", "S", "S", "S", "S", "S", "S", "S", "Cd", "Cd", "Cd", "Cd", "Cd", "Cd", "Cd", "S", "S", "S", "S", "S", "S", "S", "Cd", "Cd", "Cd", "Cd", "Cd", "Cd", "Cd", "S", "S", "S", "S", "S", "S", "S", "Cd", "Cd", "Cd", "Cd", "Cd", "Cd", "S", "S", "S", "S", "Cd", "S", "S", "S", "S", "Hf", "Hf", "Hf", "Hf", "Ga", "Ga", "Ga", "Ga", "Hf", "Hf", "Hf", "Hf", "Ga", "Ga", "Ga", "Ga", "Ga", "Ga", "Ga", "Ga", "Hf", "Hf", "Hf", "Hf", "Ga", "Ga", "Ga", "Ga", "Hf", "Hf", "Hf", "Hf", "Ga", "Ga", "Ga", "Ga", "Ga", "Ga", "Ga", "Ga", "Hf", "Hf", "Hf", "Hf", "Ga", "Ga", "Ga", "Ga", "Hf", "Hf", "Hf", "Hf", "Ga", "Ga", "Ga", "Ga", "Ga", "Ga", "Ga", "Ga", "Hf", "Hf", "Hf", "Hf", "Ga", "Ga", "Ga", "Ga", "Hf", "Hf", "Hf", "Hf"], "cartesian_positions_angstrom": [[-5.072, 3.215, -14.708], [4.23, 5.118, -14.843], [-0.873, 6.678, -14.641], [0.218, 1.291, -14.629], [1.587, 5.846, -14.606], [-7.683, 4.095, -14.483], [-2.426, 2.277, -14.384], [-3.497, 7.751, -14.418], [2.296, 3.133, -13.81], [-2.96, 4.913, -13.452], [6.329, 6.789, -13.454], [1.153, 8.639, -13.453], [-5.573, 7.284, -12.942], [3.922, 8.521, -12.823], [-1.271, 10.116, -12.8], [-0.457, 2.867, -12.352], [-5.862, 4.507, -12.344], [2.793, 5.893, -12.277], [-1.732, 7.332, -12.172], [-3.951, 3.098, -11.486], [0.727, 7.145, -11.434], [-0.52, 0.611, -11.348], [-1.426, 4.894, -11.372], [1.72, 3.653, -11.381], [-4.134, 6.418, -11.357], [4.905, 6.51, -11.249], [-7.498, 3.216, -11.184], [-2.174, 3.72, -9.108], [0.011, 0.063, -8.861], [-6.242, 3.539, -8.955], [0.144, 7.234, -8.875], [4.349, 7.24, -8.807], [2.031, 3.603, -8.759], [-4.174, 7.168, -8.798], [-2.038, 8.432, -8.197], [4.179, 4.79, -8.065], [-2.022, 1.364, -8.047], [-4.222, 4.768, -8.029], [-8.314, 4.808, -8.033], [-0.043, 4.846, -8.042], [2.226, 8.389, -8.047], [-8.341, 4.816, -5.5], [4.17, 4.816, -5.5], [-4.17, 4.816, -5.5], [-2.085, 8.427, -5.5], [-2.085, 1.204, -5.5], [0.0, 4.816, -5.5], [2.085, 8.427, -5.5], [-6.256, 3.612, -4.666], [-4.17, 7.223, -4.666], [-2.085, 3.612, -4.666], [0.0, 7.223, -4.666], [0.0, 0.0, -4.666], [2.085, 3.612, -4.666], [4.17, 7.223, -4.666], [-6.256, 3.612, -2.112], [-4.17, 7.223, -2.112], [-2.085, 3.612, -2.112], [0.0, 7.223, -2.112], [0.0, 0.0, -2.112], [2.085, 3.612, -2.112], [4.17, 7.223, -2.112], [-8.341, 4.816, -1.277], [4.17, 4.816, -1.277], [-4.17, 4.816, -1.277], [-2.085, 8.427, -1.277], [-2.085, 1.204, -1.277], [0.0, 4.816, -1.277], [2.085, 8.427, -1.277], [-8.341, 4.816, 1.277], [4.17, 4.816, 1.277], [-4.17, 4.816, 1.277], [-2.085, 8.427, 1.277], [-2.085, 1.204, 1.277], [0.0, 4.816, 1.277], [2.085, 8.427, 1.277], [-6.256, 3.612, 2.112], [-4.17, 7.223, 2.112], [-2.085, 3.612, 2.112], [0.0, 7.223, 2.112], [0.0, 0.0, 2.112], [2.085, 3.612, 2.112], [4.17, 7.223, 2.112], [-6.256, 3.612, 4.666], [-4.17, 7.223, 4.666], [-2.085, 3.612, 4.666], [0.0, 7.223, 4.666], [0.0, 0.0, 4.666], [2.085, 3.612, 4.666], [4.17, 7.223, 4.666], [-8.341, 4.816, 5.5], [4.17, 4.816, 5.5], [-4.17, 4.816, 5.5], [-2.085, 8.427, 5.5], [-2.085, 1.204, 5.5], [0.0, 4.816, 5.5], [2.085, 8.427, 5.5], [-4.226, 4.891, 7.99], [0.031, 4.784, 8.047], [2.254, 8.373, 8.067], [-8.354, 4.794, 8.06], [-2.173, 1.135, 8.071], [-2.094, 8.435, 8.083], [4.149, 4.96, 8.103], [-2.129, 3.628, 8.712], [-6.25, 3.594, 8.826], [0.047, 7.222, 8.817], [-4.207, 7.265, 8.864], [2.097, 3.583, 8.924], [8.328, 7.231, 8.951], [4.2, 7.24, 9.121], [-2.794, 3.584, 11.156], [-5.531, 4.068, 11.247], [-3.877, 6.457, 11.322], [0.076, 7.034, 11.32], [1.689, 3.402, 11.428], [-10.34, 3.632, 11.501], [-1.984, 8.211, 12.02], [-0.637, 2.561, 12.095], [2.049, 5.809, 12.162], [-7.876, 4.64, 12.178], [-4.148, 1.787, 12.841], [-5.237, 7.536, 13.523], [1.755, 8.974, 13.834], [7.09, 6.98, 13.928], [-2.312, 5.154, 13.9], [-2.928, 8.028, 14.422], [2.1, 6.525, 14.494], [-1.679, 2.599, 14.451], [-7.133, 4.209, 14.488], [-4.394, 4.557, 14.989], [0.958, 2.879, 15.1], [4.848, 6.858, 15.014], [-0.299, 8.375, 15.152], [-5.902, 7.361, 15.882], [-0.684, 5.61, 15.889], [-10.034, 3.741, 15.896], [-4.89, 1.952, 15.92], [1.96, 4.711, 16.658], [-3.284, 6.48, 16.742], [-2.219, 1.097, 16.803], [-7.439, 2.881, 16.892], [-3.834, 9.206, 16.905], [-7.943, 5.589, 16.938], [-2.767, 3.764, 16.969], [1.368, 7.435, 17.076], [-0.186, 2.846, 17.803], [-5.357, 4.674, 17.804], [4.022, 6.461, 17.785], [-1.249, 8.278, 17.896], [-9.134, 3.738, 18.574], [-3.897, 1.923, 18.571], [-4.884, 7.374, 18.545], [0.269, 5.511, 18.545], [2.814, 3.694, 19.223], [-2.432, 5.487, 19.26], [6.952, 7.273, 19.251], [1.746, 9.102, 19.338], [2.318, 6.412, 20.063], [-2.914, 8.22, 20.144], [-1.858, 2.811, 20.103], [-7.076, 4.622, 20.081], [0.742, 1.919, 20.343], [-4.47, 3.723, 20.387], [4.916, 5.542, 20.366], [-0.301, 7.307, 20.394], [0.186, 4.601, 21.236], [-5.044, 6.425, 21.2], [4.35, 8.222, 21.251], [-0.873, 10.008, 21.223], [-1.279, 1.013, 21.913], [-6.509, 2.859, 21.939], [2.907, 4.645, 21.892], [-2.336, 6.428, 21.927], [-7.996, 5.591, 22.596], [-2.756, 3.764, 22.657], [-3.804, 9.183, 22.661], [1.426, 7.392, 22.624], [-0.156, 2.898, 23.477], [-5.331, 4.739, 23.45], [4.031, 6.533, 23.491], [-1.172, 8.328, 23.5], [-0.665, 5.626, 23.774], [-5.853, 7.449, 23.765], [-4.838, 2.024, 23.786], [-10.039, 3.804, 23.74], [-2.236, 1.044, 24.586], [-7.474, 2.88, 24.563], [1.888, 4.685, 24.517], [-3.26, 6.506, 24.583], [-2.855, 9.184, 25.356], [2.322, 7.322, 25.334], [-7.089, 5.538, 25.176], [-1.79, 3.721, 25.354], [0.674, 1.836, 26.014], [-4.508, 3.769, 26.013], [4.834, 5.583, 26.058], [-0.372, 7.28, 26.065]]}}], "notes_on_the_results": {"notes": ["in cells 1 and 2 the two interfaces together are rich in the semiconductor's anions, as the search could choose among a face's endings and add atoms; a real contact with fewer to draw on could have another barrier", "the search could add or remove atoms at the chemical potentials given, as if from a reservoir, and the interface energy includes what that gained; had the two crystals been their only source, with pure elements left over, the same cells would give 1.12 J/m², or less if those elements reacted in turn", "the calculated gap is 0.2 to 0.4 eV narrower than the measured one"]}, "run_times": ["structure search with the learned potential PET-MAD, 2 runs (143 to 198 atoms): 559 to 1,243 s each on 16 vCPUs (AMD EPYC, Intel Xeon).", "r²SCAN relaxation in our DFT code (143 atoms): 182 s on 16 vCPUs (AMD EPYC).", "r²SCAN single point in our DFT code (143 atoms): 1,980 s on 16 vCPUs (AMD EPYC).", "r²SCAN relaxation in our DFT code (198 atoms): 334 s on 60 vCPUs (AMD EPYC).", "r²SCAN single point in our DFT code (198 atoms): 481 s on 60 vCPUs (AMD EPYC)."]}